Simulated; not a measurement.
{"material": "V₂B₃ on ZnSe(110)", "family": "metallic compounds on III–V and II–VI semiconductors", "design": {"semiconductor": "ZnSe", "face": "(110)", "contact": "V2B3"}, "name": "V₂B₃ on ZnSe(110)", "semiconductor": "ZnSe", "semiconductor_face": "(110)", "contact": "V2B3", "contact_structure": "relaxed from COD 1510956", "contact_space_group": "Cmcm", "spin": "none, so any magnetic order is left out", "terminating_element": null, "segregated_element": null, "method": "Periodic cells of alternating semiconductor and contact, each with two interfaces and its own orientation of the contact, which takes the strain. The learned potential PET-MAD chose each cell's endings and arrangement. Our DFT code then relaxed all but the semiconductor's middle in r²SCAN (PAW, 480 eV). A barrier joins r²SCAN's Fermi level to the bulk's HSE06 band edges through the electrostatic potential in that middle, with spin–orbit coupling in the valence edge. It and the interface energy are means of the cell's two interfaces. The interface energy is against the bulk semiconductor and the strained contact, whose strain energy is the learned potential's, at the chemical potentials given, which are in the middle of any range that is left free, and against the pure element for any added atoms. That with no reservoir has each cell at the potentials that favour it least, of those that the two crystals allow. A relaxation has settled once its forces are under 0.12 eV/Å and the next step promises under 0.03 eV, or once they are under 0.35 eV/Å and two steps have gained under 0.03 eV.", "check_against_measurements": {"summary": "This method failed its comparison with measurements on such contacts. Against 47 published barriers of cleanly laid contacts on III–V crystals, nearly all pure metals and two on an antimony-covered face, it was 0.30 eV off (root mean square), and 0.19 eV too low on average. The difference between two contacts on one crystal was 0.22 eV off, which is worse than the 0.17 eV of predicting none, though the difference between two semiconductors under one metal did beat that. These compounds, the ordered alloys and interface energies are unchecked. So these values are this method's, and aren't known to be a real contact's.", "properties": {}}, "notes": ["every interface is clean and at 0 K; the search lets the outer 3 to 4 Å of each crystal mix, which for a reactive metal can take up most or all of the contact, as that may be only 11 Å thick", "the search is short and can miss the lowest arrangement, and the barriers have no image lowering or band bending", "the k-mesh is shifted to leave out the zone's centre, so states at a band's very edge aren't sampled; a negative barrier means that the Fermi level lies in the band, and its size is rough", "VASP supplied the band edges' small steps from the k-mesh to the true extrema, and the spin–orbit shift", "the comparison with measurements above has no II–VI crystal; in a separate one, electron barriers on ZnS, ZnTe and CdTe were nearly 0.4 eV too low"], "caution": "Some of these results are doubtful; see the notes after them.", "electron_barrier_eV": 0.91, "hole_barrier_eV": 1.38, "hse06_band_gap_eV": 2.29, "interface_energy_J_per_m2": 2.11, "interface_energy_with_no_reservoir_J_per_m2": 3.05, "values_are": "means over the cells", "cells_without_a_result": 0, "barrier_standard_error_eV": 0.1, "barrier_standard_error_is": "from the 0.14 eV by which such a contact's cells usually scatter", "chemical_potentials_against_the_elements_eV": {"Zn": -0.85, "Se": -0.85, "V": -1.06, "B": -0.71}, "cells": [{"contact_face": "(010)", "contact_strains_percent": [-0.5, -4.6], "area_angstrom2": 68.1, "formula": "B64Se43V48Zn40", "electron_barrier_eV": 0.92, "hole_barrier_eV": 1.37, "interface_energy_J_per_m2": 2.14, "rough_electron_barriers_at_the_semiconductors_upper_and_lower_faces_from_the_field_in_its_middle_eV": [0.98, 0.86], "k_mesh": [6, 2, 1], "largest_force_eV_per_angstrom": 0.034, "relaxation_settled": true, "thickest_mixed_layer_angstrom": 0.0, "contact_atoms": 112, "contact_atoms_over_3.6_angstrom_from_the_semiconductors": 80, "structure_from_the_learned_potential": {"lattice_angstrom": [[0.0, 5.667, 0.0], [-12.022, 0.0, 0.0], [1.97, -1.297, 41.793]], "species": ["V", "V", "V", "V", "V", "V", "V", "V", "B", "B", "B", "B", "B", "B", "B", "B", "B", "B", "B", "B", "B", "B", "B", "B", "V", "V", "V", "V", "V", "V", "V", "V", "Zn", "Zn", "Se", "Se", "Se", "Se", "Se", "Se", "Zn", "Zn", "Zn", "Zn", "Zn", "Zn", "Se", "Se", "Se", "Se", "Se", "Se", "Zn", "Zn", "Zn", "Se", "Se", "Se", "Zn", "Zn", "Zn", "Se", "Se", "Se", "Zn", "Zn", "Zn", "Se", "Se", "Se", "Zn", "Zn", "Zn", "Se", "Se", "Se", "Zn", "Zn", "Zn", "Se", "Se", "Se", "Zn", "Zn", "Zn", "Se", "Se", "Se", "Zn", "Zn", "Zn", "Se", "Se", "Se", "Zn", "Zn", "Zn", "Zn", "Zn", "Zn", "Se", "Se", "Se", "Se", "Zn", "Se", "Zn", "Zn", "Se", "Se", "Zn", "Se", "Zn", "Se", "Se", "V", "V", "V", "V", "V", "V", "V", "V", "B", "B", "B", "B", "B", "B", "B", "B", "B", "B", "B", "B", "B", "B", "B", "B", "V", "V", "V", "V", "V", "V", "V", "V", "B", "B", "B", "B", "B", "B", "B", "B", "B", "B", "B", "B", "B", "B", "B", "B", "V", "V", "V", "V", "V", "V", "V", "V", "V", "V", "V", "V", "V", "V", "V", "V", "B", "B", "B", "B", "B", "B", "B", "B", "B", "B", "B", "B", "B", "B", "B", "B"], "cartesian_positions_angstrom": [[-9.031, 4.639, -16.504], [-3.045, 4.638, -16.503], [-6.039, 4.639, -16.508], [-0.024, 4.638, -16.479], [-3.041, 1.804, -16.49], [-9.034, 1.805, -16.488], [-0.026, 1.803, -16.472], [-6.04, 1.806, -16.485], [-4.556, 3.189, -15.628], [-4.557, 0.421, -15.628], [-7.521, 3.189, -15.622], [-7.521, 0.422, -15.621], [-10.534, 3.207, -15.598], [-10.534, 0.4, -15.598], [-1.54, 3.217, -15.594], [-1.536, 0.389, -15.591], [-4.557, 4.638, -14.839], [-7.52, 4.64, -14.834], [-10.507, 4.636, -14.733], [-1.556, 4.638, -14.669], [-1.559, 1.801, -14.644], [-10.508, 1.805, -14.631], [-4.586, 1.805, -14.612], [-7.5, 1.806, -14.603], [-3.095, 3.25, -14.039], [-3.1, 0.357, -14.036], [-8.984, 3.262, -14.027], [-8.988, 0.347, -14.016], [-0.026, 3.251, -13.992], [-0.005, 0.346, -13.976], [-6.035, 0.265, -13.936], [-6.035, 3.345, -13.94], [-1.491, 1.869, -12.304], [-10.637, 1.884, -12.249], [-7.742, 4.642, -12.268], [-4.251, 4.633, -12.268], [-11.554, 4.607, -11.972], [-6.009, 1.582, -10.204], [-2.024, 1.372, -9.99], [-9.995, 1.414, -9.954], [-7.888, 5.774, -9.941], [-4.146, 5.751, -9.938], [-12.025, 5.686, -9.788], [-6.012, 2.763, -8.076], [-2.049, 2.846, -8.001], [-9.972, 2.877, -7.982], [-7.977, 4.263, -8.038], [-4.039, 4.249, -8.034], [-0.008, 4.182, -7.943], [-2.004, 1.417, -6.011], [-10.018, 1.417, -6.011], [-6.011, 1.417, -6.011], [0.0, 0.0, -6.011], [-8.014, 0.0, -6.011], [-4.007, 0.0, -6.011], [0.0, 4.25, -4.007], [-8.014, 4.25, -4.007], [-4.007, 4.25, -4.007], [-10.018, 2.834, -4.007], [-6.011, 2.834, -4.007], [-2.004, 2.834, -4.007], [-10.018, 1.417, -2.004], [-6.011, 1.417, -2.004], [-2.004, 1.417, -2.004], [-8.014, 0.0, -2.004], [-4.007, 0.0, -2.004], [0.0, 0.0, -2.004], [-8.014, 4.25, 0.0], [-4.007, 4.25, 0.0], [0.0, 4.25, 0.0], [-6.011, 2.834, 0.0], [-2.004, 2.834, 0.0], [-10.018, 2.834, 0.0], [-6.011, 1.417, 2.004], [-2.004, 1.417, 2.004], [-10.018, 1.417, 2.004], [-4.007, 0.0, 2.004], [0.0, 0.0, 2.004], [-8.014, 0.0, 2.004], [-4.007, 4.25, 4.007], [0.0, 4.25, 4.007], [-8.014, 4.25, 4.007], [-2.004, 2.834, 4.007], [-10.018, 2.834, 4.007], [-6.011, 2.834, 4.007], [-2.004, 1.417, 6.011], [-10.018, 1.417, 6.011], [-6.011, 1.417, 6.011], [0.0, 0.0, 6.011], [-8.014, 0.0, 6.011], [-4.007, 0.0, 6.011], [-12.012, 4.229, 7.977], [-4.015, 4.247, 8.019], [-8.02, 4.254, 8.041], [-6.019, 2.842, 8.002], [-2.005, 2.832, 8.009], [-10.01, 2.812, 8.032], [-12.01, 5.631, 9.968], [-4.013, 5.691, 9.996], [-8.023, 5.683, 10.029], [-2.0, 1.38, 9.991], [-6.027, 1.413, 10.025], [-10.01, 1.416, 10.076], [-0.002, 4.24, 11.926], [-6.057, 2.91, 11.9], [-4.017, 4.245, 11.969], [-1.947, 2.805, 11.953], [-10.056, 2.886, 12.039], [-8.017, 4.336, 12.118], [-2.877, 1.864, 14.052], [-4.289, 4.874, 14.328], [-6.728, 1.906, 14.344], [-7.061, 4.792, 14.396], [-10.237, 1.949, 14.438], [-0.91, 4.763, 14.716], [-2.552, 3.304, 16.116], [-8.593, 3.23, 16.133], [-8.599, 0.627, 16.14], [-2.54, 0.528, 16.137], [-5.63, 3.32, 16.173], [-5.632, 0.531, 16.184], [-11.526, 0.546, 16.215], [-11.524, 3.305, 16.219], [-10.036, 4.761, 16.816], [-4.065, 4.756, 16.802], [-7.133, 4.76, 16.827], [-1.044, 1.924, 16.852], [-4.097, 1.922, 16.853], [-1.045, 4.756, 16.918], [-7.094, 1.927, 16.988], [-10.066, 1.926, 17.028], [-4.069, 3.346, 17.752], [-4.07, 0.5, 17.755], [-1.062, 3.328, 17.786], [-1.056, 0.518, 17.789], [-7.087, 3.366, 17.798], [-7.088, 0.486, 17.8], [-10.062, 3.373, 17.819], [-10.065, 0.48, 17.82], [-8.575, 4.759, 18.664], [-2.57, 1.923, 18.646], [-5.574, 4.757, 18.656], [-2.567, 4.756, 18.652], [-11.576, 4.757, 18.675], [-11.572, 1.925, 18.685], [-5.576, 1.925, 18.672], [-8.575, 1.926, 18.692], [-1.064, 0.508, 19.533], [-10.077, 0.499, 19.558], [-7.075, 0.501, 19.545], [-4.068, 0.504, 19.514], [-1.065, 3.339, 19.532], [-10.076, 3.351, 19.559], [-7.074, 3.348, 19.545], [-4.068, 3.342, 19.513], [-1.063, 4.757, 20.481], [-10.078, 4.758, 20.514], [-7.075, 4.758, 20.497], [-4.069, 4.757, 20.467], [-1.065, 1.924, 20.486], [-10.08, 1.924, 20.502], [-7.073, 1.924, 20.491], [-4.066, 1.924, 20.467], [-11.585, 0.507, 21.168], [-8.575, 0.508, 21.17], [-5.567, 0.507, 21.15], [-2.568, 0.506, 21.146], [-11.585, 3.341, 21.169], [-8.575, 3.341, 21.172], [-5.567, 3.341, 21.152], [-2.568, 3.341, 21.148], [-1.062, 4.758, 22.811], [-10.08, 4.758, 22.828], [-7.073, 4.758, 22.815], [-4.068, 4.758, 22.799], [-1.062, 1.924, 22.811], [-10.08, 1.924, 22.826], [-7.073, 1.924, 22.813], [-4.068, 1.925, 22.798], [-11.585, 0.506, 23.498], [-8.574, 0.507, 23.494], [-5.567, 0.507, 23.468], [-2.569, 0.507, 23.465], [-11.583, 3.34, 23.496], [-8.577, 3.34, 23.498], [-5.569, 3.34, 23.478], [-2.566, 3.34, 23.477], [-11.584, 4.758, 24.452], [-8.573, 4.762, 24.447], [-5.566, 4.768, 24.426], [-2.57, 4.768, 24.423], [-11.584, 1.922, 24.451], [-8.573, 1.919, 24.447], [-5.566, 1.914, 24.425], [-2.57, 1.914, 24.423]]}, "structure_relaxed_in_r2scan": {"lattice_angstrom": [[0.0, 5.667, 0.0], [-12.022, 0.0, 0.0], [1.953, -1.301, 41.808]], "species": ["V", "V", "V", "V", "V", "V", "V", "V", "B", "B", "B", "B", "B", "B", "B", "B", "B", "B", "B", "B", "B", "B", "B", "B", "V", "V", "V", "V", "V", "V", "V", "V", "Zn", "Zn", "Se", "Se", "Se", "Se", "Se", "Se", "Zn", "Zn", "Zn", "Zn", "Zn", "Zn", "Se", "Se", "Se", "Se", "Se", "Se", "Zn", "Zn", "Zn", "Se", "Se", "Se", "Zn", "Zn", "Zn", "Se", "Se", "Se", "Zn", "Zn", "Zn", "Se", "Se", "Se", "Zn", "Zn", "Zn", "Se", "Se", "Se", "Zn", "Zn", "Zn", "Se", "Se", "Se", "Zn", "Zn", "Zn", "Se", "Se", "Se", "Zn", "Zn", "Zn", "Se", "Se", "Se", "Zn", "Zn", "Zn", "Zn", "Zn", "Zn", "Se", "Se", "Se", "Se", "Zn", "Se", "Zn", "Zn", "Se", "Se", "Zn", "Se", "Zn", "Se", "Se", "V", "V", "V", "V", "V", "V", "V", "V", "B", "B", "B", "B", "B", "B", "B", "B", "B", "B", "B", "B", "B", "B", "B", "B", "V", "V", "V", "V", "V", "V", "V", "V", "B", "B", "B", "B", "B", "B", "B", "B", "B", "B", "B", "B", "B", "B", "B", "B", "V", "V", "V", "V", "V", "V", "V", "V", "V", "V", "V", "V", "V", "V", "V", "V", "B", "B", "B", "B", "B", "B", "B", "B", "B", "B", "B", "B", "B", "B", "B", "B"], "cartesian_positions_angstrom": [[-9.02, 4.64, -16.516], [-3.029, 4.64, -16.517], [-6.024, 4.64, -16.528], [-0.014, 4.639, -16.478], [-3.022, 1.805, -16.511], [-9.028, 1.805, -16.51], [-0.012, 1.805, -16.489], [-6.024, 1.807, -16.512], [-4.54, 3.199, -15.648], [-4.541, 0.416, -15.648], [-7.507, 3.199, -15.65], [-7.505, 0.415, -15.651], [-10.518, 3.213, -15.604], [-10.521, 0.396, -15.603], [-1.532, 3.217, -15.607], [-1.527, 0.393, -15.606], [-4.551, 4.64, -14.845], [-7.497, 4.64, -14.846], [-10.488, 4.638, -14.712], [-1.561, 4.639, -14.696], [-1.546, 1.804, -14.671], [-10.5, 1.804, -14.662], [-4.577, 1.809, -14.677], [-7.477, 1.808, -14.677], [-3.091, 3.24, -14.036], [-3.096, 0.375, -14.037], [-8.953, 3.243, -14.037], [-8.951, 0.371, -14.037], [-0.018, 3.246, -13.996], [-0.012, 0.356, -13.986], [-6.026, 0.27, -13.932], [-6.026, 3.35, -13.922], [-1.446, 1.893, -12.276], [-10.662, 1.89, -12.253], [-7.766, 4.655, -12.279], [-4.269, 4.655, -12.278], [-11.891, 4.604, -11.972], [-6.02, 1.588, -10.2], [-2.032, 1.376, -9.964], [-10.009, 1.389, -9.959], [-7.893, 5.771, -9.939], [-4.152, 5.763, -9.937], [-12.034, 5.714, -9.729], [-6.018, 2.76, -8.08], [-2.062, 2.848, -8.002], [-9.973, 2.857, -7.998], [-7.987, 4.258, -8.029], [-4.047, 4.254, -8.027], [-0.008, 4.164, -7.923], [-2.004, 1.417, -6.011], [-10.018, 1.417, -6.011], [-6.011, 1.417, -6.011], [0.0, 0.0, -6.011], [-8.014, 0.0, -6.011], [-4.007, 0.0, -6.011], [0.0, 4.25, -4.007], [-8.014, 4.25, -4.007], [-4.007, 4.25, -4.007], [-10.018, 2.834, -4.007], [-6.011, 2.834, -4.007], [-2.004, 2.834, -4.007], [-10.018, 1.417, -2.004], [-6.011, 1.417, -2.004], [-2.004, 1.417, -2.004], [-8.014, 0.0, -2.004], [-4.007, 0.0, -2.004], [0.0, 0.0, -2.004], [-8.014, 4.25, 0.0], [-4.007, 4.25, 0.0], [0.0, 4.25, 0.0], [-6.011, 2.834, 0.0], [-2.004, 2.834, 0.0], [-10.018, 2.834, 0.0], [-6.011, 1.417, 2.004], [-2.004, 1.417, 2.004], [-10.018, 1.417, 2.004], [-4.007, 0.0, 2.004], [0.0, 0.0, 2.004], [-8.014, 0.0, 2.004], [-4.007, 4.25, 4.007], [0.0, 4.25, 4.007], [-8.014, 4.25, 4.007], [-2.004, 2.834, 4.007], [-10.018, 2.834, 4.007], [-6.011, 2.834, 4.007], [-2.004, 1.417, 6.011], [-10.018, 1.417, 6.011], [-6.011, 1.417, 6.011], [0.0, 0.0, 6.011], [-8.014, 0.0, 6.011], [-4.007, 0.0, 6.011], [-12.001, 4.229, 7.964], [-4.005, 4.249, 8.009], [-8.013, 4.258, 8.038], [-6.014, 2.849, 8.001], [-1.993, 2.837, 8.014], [-10.003, 2.812, 8.038], [-11.996, 5.623, 9.967], [-3.983, 5.712, 9.982], [-8.01, 5.672, 10.05], [-1.973, 1.394, 9.987], [-6.011, 1.41, 10.007], [-9.992, 1.405, 10.06], [0.024, 4.236, 11.91], [-6.023, 2.963, 11.843], [-3.989, 4.284, 11.951], [-1.925, 2.812, 11.982], [-10.04, 2.88, 12.031], [-8.001, 4.334, 12.134], [-2.956, 1.895, 14.058], [-4.324, 4.98, 14.273], [-6.728, 1.922, 14.379], [-7.053, 4.805, 14.411], [-10.254, 1.958, 14.449], [-0.966, 4.776, 14.712], [-2.556, 3.3, 16.14], [-8.625, 3.26, 16.139], [-8.63, 0.583, 16.147], [-2.554, 0.528, 16.157], [-5.607, 3.32, 16.19], [-5.606, 0.518, 16.206], [-11.538, 0.534, 16.218], [-11.536, 3.316, 16.216], [-10.067, 4.757, 16.87], [-4.069, 4.75, 16.831], [-7.131, 4.753, 16.84], [-1.035, 1.922, 16.887], [-4.096, 1.918, 16.874], [-1.05, 4.756, 16.937], [-7.116, 1.92, 16.972], [-10.076, 1.924, 17.005], [-4.068, 3.342, 17.777], [-4.067, 0.494, 17.78], [-1.065, 3.333, 17.806], [-1.065, 0.51, 17.807], [-7.091, 3.357, 17.796], [-7.09, 0.483, 17.798], [-10.078, 3.359, 17.838], [-10.081, 0.487, 17.839], [-8.58, 4.755, 18.672], [-2.573, 1.921, 18.653], [-5.574, 4.752, 18.667], [-2.571, 4.752, 18.683], [-11.588, 4.755, 18.708], [-11.584, 1.923, 18.699], [-5.581, 1.922, 18.679], [-8.576, 1.921, 18.699], [-1.068, 0.505, 19.545], [-10.079, 0.5, 19.562], [-7.08, 0.499, 19.539], [-4.074, 0.503, 19.525], [-1.067, 3.338, 19.544], [-10.078, 3.343, 19.563], [-7.081, 3.343, 19.538], [-4.074, 3.338, 19.523], [-1.068, 4.754, 20.5], [-10.083, 4.755, 20.521], [-7.076, 4.754, 20.502], [-4.074, 4.754, 20.481], [-1.072, 1.921, 20.503], [-10.082, 1.922, 20.517], [-7.079, 1.921, 20.494], [-4.072, 1.921, 20.482], [-11.589, 0.506, 21.183], [-8.577, 0.504, 21.183], [-5.575, 0.505, 21.162], [-2.572, 0.505, 21.162], [-11.589, 3.337, 21.183], [-8.577, 3.338, 21.184], [-5.574, 3.337, 21.163], [-2.573, 3.337, 21.163], [-1.063, 4.755, 22.81], [-10.082, 4.754, 22.829], [-7.078, 4.755, 22.81], [-4.069, 4.756, 22.798], [-1.062, 1.921, 22.811], [-10.081, 1.922, 22.828], [-7.08, 1.921, 22.807], [-4.072, 1.92, 22.798], [-11.585, 0.504, 23.499], [-8.578, 0.504, 23.498], [-5.575, 0.505, 23.466], [-2.567, 0.505, 23.468], [-11.583, 3.338, 23.495], [-8.579, 3.338, 23.496], [-5.572, 3.338, 23.472], [-2.569, 3.338, 23.475], [-11.587, 4.755, 24.458], [-8.577, 4.755, 24.457], [-5.568, 4.761, 24.425], [-2.575, 4.761, 24.427], [-11.587, 1.92, 24.456], [-8.576, 1.92, 24.456], [-5.569, 1.916, 24.426], [-2.575, 1.915, 24.426]]}}, {"contact_face": "(010)", "contact_strains_percent": [6.1, -4.6], "area_angstrom2": 90.8, "formula": "B80Se59V60Zn55", "electron_barrier_eV": 0.91, "hole_barrier_eV": 1.39, "interface_energy_J_per_m2": 2.08, "rough_electron_barriers_at_the_semiconductors_upper_and_lower_faces_from_the_field_in_its_middle_eV": [0.96, 0.85], "k_mesh": [6, 2, 1], "largest_force_eV_per_angstrom": 0.103, "relaxation_settled": true, "thickest_mixed_layer_angstrom": 0.0, "contact_atoms": 140, "contact_atoms_over_3.6_angstrom_from_the_semiconductors": 86, "structure_from_the_learned_potential": {"lattice_angstrom": [[0.0, 5.667, 0.0], [-16.029, 0.0, 0.0], [3.748, -1.318, 41.639]], "species": ["V", "V", "V", "V", "V", "V", "V", "V", "V", "V", "B", "B", "B", "B", "B", "B", "B", "B", "B", "B", "B", "B", "B", "B", "B", "B", "B", "B", "B", "B", "V", "V", "V", "V", "V", "V", "V", "V", "V", "V", "Se", "Zn", "Zn", "Zn", "Zn", "Se", "Se", "Se", "Se", "Se", "Zn", "Se", "Se", "Se", "Se", "Zn", "Zn", "Zn", "Se", "Zn", "Zn", "Se", "Se", "Se", "Zn", "Zn", "Zn", "Zn", "Zn", "Zn", "Se", "Se", "Se", "Se", "Se", "Se", "Se", "Se", "Zn", "Zn", "Zn", "Zn", "Se", "Se", "Se", "Se", "Zn", "Zn", "Zn", "Zn", "Se", "Se", "Se", "Se", "Zn", "Zn", "Zn", "Zn", "Se", "Se", "Se", "Se", "Zn", "Zn", "Zn", "Zn", "Se", "Se", "Se", "Se", "Zn", "Zn", "Zn", "Zn", "Se", "Se", "Se", "Se", "Zn", "Zn", "Zn", "Zn", "Se", "Se", "Se", "Se", "Zn", "Zn", "Zn", "Zn", "Se", "Se", "Se", "Se", "Zn", "Zn", "Zn", "Zn", "Zn", "Zn", "Zn", "Zn", "Se", "Se", "Se", "Se", "Se", "Se", "Se", "Zn", "Zn", "Se", "Zn", "Se", "V", "V", "V", "V", "V", "V", "V", "V", "V", "V", "B", "B", "B", "B", "B", "B", "B", "B", "B", "B", "B", "B", "B", "B", "B", "B", "B", "B", "B", "B", "V", "V", "V", "V", "V", "V", "V", "V", "V", "V", "B", "B", "B", "B", "B", "B", "B", "B", "B", "B", "B", "B", "B", "B", "B", "B", "B", "B", "B", "B", "V", "V", "V", "V", "V", "V", "V", "V", "V", "V", "V", "V", "V", "V", "V", "V", "V", "V", "V", "V", "B", "B", "B", "B", "B", "B", "B", "B", "B", "B", "B", "B", "B", "B", "B", "B", "B", "B", "B", "B"], "cartesian_positions_angstrom": [[-8.402, 4.574, -18.566], [-11.621, 4.574, -18.551], [-11.626, 1.741, -18.538], [-8.397, 1.741, -18.552], [-14.828, 4.577, -18.515], [-5.209, 4.577, -18.537], [-5.207, 1.744, -18.535], [-14.828, 1.744, -18.514], [-2.008, 4.578, -18.52], [-2.007, 1.744, -18.518], [-10.01, 0.334, -17.715], [-10.01, 3.142, -17.711], [-13.217, 0.312, -17.648], [-6.812, 0.312, -17.668], [-13.22, 3.17, -17.645], [-6.809, 3.169, -17.666], [-3.613, 0.316, -17.649], [-0.401, 0.315, -17.637], [-3.612, 3.172, -17.648], [-0.402, 3.172, -17.635], [-10.008, 4.57, -16.864], [-10.009, 1.738, -16.799], [-13.211, 1.74, -16.766], [-6.816, 1.74, -16.784], [-3.618, 1.744, -16.765], [-0.395, 1.744, -16.755], [-13.193, 4.574, -16.68], [-6.835, 4.574, -16.703], [-3.617, 4.578, -16.685], [-0.397, 4.578, -16.672], [-11.571, 0.357, -16.115], [-8.45, 0.356, -16.121], [-11.582, 3.109, -16.105], [-8.437, 3.11, -16.11], [-5.237, 0.368, -16.087], [-14.803, 0.369, -16.075], [-2.011, 0.37, -16.069], [-5.228, 3.118, -16.077], [-14.811, 3.115, -16.064], [-2.01, 3.116, -16.061], [-10.011, 4.577, -14.7], [-3.638, 4.612, -14.402], [-0.379, 4.612, -14.397], [-13.241, 4.628, -14.367], [-6.79, 4.619, -14.373], [-11.68, 1.703, -14.08], [-8.343, 1.701, -14.087], [-2.018, 1.728, -14.034], [-5.219, 1.739, -14.037], [-14.831, 1.736, -14.026], [-10.015, 2.675, -12.298], [-7.843, 4.239, -12.096], [-12.193, 4.242, -12.096], [-3.924, 4.307, -11.964], [-0.084, 4.304, -11.963], [-14.151, 2.837, -11.851], [-5.881, 2.841, -11.849], [-2.004, 2.839, -11.81], [-10.018, 1.412, -10.166], [-8.0, 5.659, -10.106], [-12.036, 5.66, -10.106], [-5.995, 1.39, -9.956], [-14.042, 1.391, -9.955], [-2.004, 1.406, -9.911], [-0.013, 5.691, -9.945], [-3.994, 5.692, -9.944], [-10.017, 2.799, -8.072], [-13.991, 2.857, -7.981], [-6.043, 2.856, -7.98], [-2.002, 2.867, -7.951], [-8.041, 4.267, -8.063], [-11.995, 4.267, -8.063], [-4.019, 4.238, -7.996], [-16.017, 4.238, -7.996], [-14.025, 1.417, -6.011], [-10.018, 1.417, -6.011], [-6.011, 1.417, -6.011], [-2.004, 1.417, -6.011], [-12.022, 0.0, -6.011], [-8.014, 0.0, -6.011], [-4.007, 0.0, -6.011], [0.0, 0.0, -6.011], [-12.022, 4.25, -4.007], [-8.014, 4.25, -4.007], [-4.007, 4.25, -4.007], [0.0, 4.25, -4.007], [-10.018, 2.834, -4.007], [-6.011, 2.834, -4.007], [-2.004, 2.834, -4.007], [-14.025, 2.834, -4.007], [-10.018, 1.417, -2.004], [-6.011, 1.417, -2.004], [-2.004, 1.417, -2.004], [-14.025, 1.417, -2.004], [-8.014, 0.0, -2.004], [-4.007, 0.0, -2.004], [0.0, 0.0, -2.004], [-12.022, 0.0, -2.004], [-8.014, 4.25, 0.0], [-4.007, 4.25, 0.0], [0.0, 4.25, 0.0], [-12.022, 4.25, 0.0], [-6.011, 2.834, 0.0], [-2.004, 2.834, 0.0], [-14.025, 2.834, 0.0], [-10.018, 2.834, 0.0], [-6.011, 1.417, 2.004], [-2.004, 1.417, 2.004], [-14.025, 1.417, 2.004], [-10.018, 1.417, 2.004], [-4.007, 0.0, 2.004], [0.0, 0.0, 2.004], [-12.022, 0.0, 2.004], [-8.014, 0.0, 2.004], [-4.007, 4.25, 4.007], [0.0, 4.25, 4.007], [-12.022, 4.25, 4.007], [-8.014, 4.25, 4.007], [-2.004, 2.834, 4.007], [-14.025, 2.834, 4.007], [-10.018, 2.834, 4.007], [-6.011, 2.834, 4.007], [-2.004, 1.417, 6.011], [-14.025, 1.417, 6.011], [-10.018, 1.417, 6.011], [-6.011, 1.417, 6.011], [0.0, 0.0, 6.011], [-12.022, 0.0, 6.011], [-8.014, 0.0, 6.011], [-4.007, 0.0, 6.011], [-16.019, 4.229, 7.972], [-12.013, 4.219, 7.994], [-4.011, 4.242, 8.019], [-8.041, 4.25, 8.067], [-2.013, 2.87, 7.988], [-14.019, 2.847, 7.988], [-6.028, 2.81, 8.02], [-10.007, 2.814, 8.042], [-0.005, 5.726, 9.832], [-12.046, 5.677, 9.892], [-4.007, 5.706, 9.968], [-7.989, 5.706, 10.045], [-6.015, 1.407, 9.971], [-14.026, 1.44, 10.004], [-1.949, 1.499, 10.022], [-10.072, 1.452, 10.134], [-3.041, 4.66, 12.032], [-15.806, 4.634, 12.052], [-11.771, 4.643, 12.174], [-1.342, 1.89, 12.376], [-11.078, 1.876, 12.406], [-7.836, 4.714, 12.433], [-14.208, 1.87, 12.424], [-4.91, 1.854, 12.729], [-3.123, 0.369, 14.073], [-15.854, 0.37, 14.069], [-3.141, 3.31, 14.085], [-15.854, 3.3, 14.079], [-9.418, 0.344, 14.142], [-9.414, 3.349, 14.151], [-12.587, 0.381, 14.121], [-12.601, 3.289, 14.13], [-6.368, 3.318, 14.189], [-6.372, 0.373, 14.194], [-1.489, 1.842, 14.645], [-10.991, 1.842, 14.715], [-7.917, 1.846, 14.744], [-14.238, 1.838, 14.702], [-4.744, 4.678, 14.768], [-14.21, 4.672, 14.759], [-1.471, 4.673, 14.758], [-4.722, 1.843, 14.838], [-11.016, 4.674, 14.875], [-7.9, 4.678, 14.979], [-1.464, 0.44, 15.631], [-1.469, 3.24, 15.634], [-14.255, 0.429, 15.658], [-14.256, 3.248, 15.662], [-11.046, 3.235, 15.706], [-11.045, 0.448, 15.705], [-4.692, 0.41, 15.702], [-4.696, 3.277, 15.704], [-7.899, 0.464, 15.758], [-7.896, 3.226, 15.76], [-15.878, 1.84, 16.521], [-3.06, 4.676, 16.531], [-15.878, 4.674, 16.524], [-3.068, 1.842, 16.539], [-12.659, 1.839, 16.556], [-9.481, 1.842, 16.586], [-6.285, 1.843, 16.583], [-12.656, 4.674, 16.568], [-6.291, 4.677, 16.599], [-9.48, 4.676, 16.615], [-4.667, 3.26, 17.422], [-1.456, 3.251, 17.378], [-14.276, 3.254, 17.396], [-11.078, 3.25, 17.44], [-7.885, 3.247, 17.468], [-4.665, 0.424, 17.421], [-1.455, 0.43, 17.377], [-14.276, 0.426, 17.395], [-11.078, 0.432, 17.439], [-7.886, 0.437, 17.468], [-4.664, 1.842, 18.374], [-1.454, 1.841, 18.347], [-14.281, 1.84, 18.36], [-11.081, 1.841, 18.404], [-7.881, 1.842, 18.429], [-4.662, 4.676, 18.378], [-1.455, 4.675, 18.335], [-14.282, 4.674, 18.356], [-11.084, 4.674, 18.391], [-7.879, 4.676, 18.408], [-3.053, 3.258, 18.973], [-15.884, 3.258, 18.971], [-12.687, 3.258, 18.999], [-9.485, 3.258, 19.02], [-6.267, 3.258, 19.0], [-3.053, 0.425, 18.973], [-15.884, 0.424, 18.972], [-12.687, 0.424, 19.0], [-9.486, 0.425, 19.021], [-6.267, 0.426, 18.998], [-4.656, 1.842, 20.665], [-1.453, 1.842, 20.659], [-14.286, 1.842, 20.675], [-11.087, 1.842, 20.697], [-7.879, 1.842, 20.693], [-4.656, 4.675, 20.665], [-1.453, 4.676, 20.659], [-14.285, 4.676, 20.675], [-11.087, 4.676, 20.694], [-7.879, 4.676, 20.688], [-3.053, 3.257, 21.274], [-15.887, 3.258, 21.287], [-12.689, 3.258, 21.305], [-9.484, 3.257, 21.304], [-6.265, 3.256, 21.275], [-3.054, 0.424, 21.281], [-15.886, 0.425, 21.294], [-12.689, 0.425, 21.312], [-9.483, 0.424, 21.312], [-6.265, 0.424, 21.272], [-3.051, 1.845, 22.238], [-15.888, 1.846, 22.253], [-12.69, 1.846, 22.269], [-9.484, 1.845, 22.264], [-6.262, 1.839, 22.222], [-3.051, 4.67, 22.237], [-15.888, 4.671, 22.252], [-12.689, 4.671, 22.268], [-9.484, 4.67, 22.263], [-6.263, 4.674, 22.22]]}, "structure_relaxed_in_r2scan": {"lattice_angstrom": [[0.0, 5.667, 0.0], [-16.029, 0.0, 0.0], [3.748, -1.31, 41.623]], "species": ["V", "V", "V", "V", "V", "V", "V", "V", "V", "V", "B", "B", "B", "B", "B", "B", "B", "B", "B", "B", "B", "B", "B", "B", "B", "B", "B", "B", "B", "B", "V", "V", "V", "V", "V", "V", "V", "V", "V", "V", "Se", "Zn", "Zn", "Zn", "Zn", "Se", "Se", "Se", "Se", "Se", "Zn", "Se", "Se", "Se", "Se", "Zn", "Zn", "Zn", "Se", "Zn", "Zn", "Se", "Se", "Se", "Zn", "Zn", "Zn", "Zn", "Zn", "Zn", "Se", "Se", "Se", "Se", "Se", "Se", "Se", "Se", "Zn", "Zn", "Zn", "Zn", "Se", "Se", "Se", "Se", "Zn", "Zn", "Zn", "Zn", "Se", "Se", "Se", "Se", "Zn", "Zn", "Zn", "Zn", "Se", "Se", "Se", "Se", "Zn", "Zn", "Zn", "Zn", "Se", "Se", "Se", "Se", "Zn", "Zn", "Zn", "Zn", "Se", "Se", "Se", "Se", "Zn", "Zn", "Zn", "Zn", "Se", "Se", "Se", "Se", "Zn", "Zn", "Zn", "Zn", "Se", "Se", "Se", "Se", "Zn", "Zn", "Zn", "Zn", "Zn", "Zn", "Zn", "Zn", "Se", "Se", "Se", "Se", "Se", "Se", "Se", "Zn", "Zn", "Se", "Zn", "Se", "V", "V", "V", "V", "V", "V", "V", "V", "V", "V", "B", "B", "B", "B", "B", "B", "B", "B", "B", "B", "B", "B", "B", "B", "B", "B", "B", "B", "B", "B", "V", "V", "V", "V", "V", "V", "V", "V", "V", "V", "B", "B", "B", "B", "B", "B", "B", "B", "B", "B", "B", "B", "B", "B", "B", "B", "B", "B", "B", "B", "V", "V", "V", "V", "V", "V", "V", "V", "V", "V", "V", "V", "V", "V", "V", "V", "V", "V", "V", "V", "B", "B", "B", "B", "B", "B", "B", "B", "B", "B", "B", "B", "B", "B", "B", "B", "B", "B", "B", "B"], "cartesian_positions_angstrom": [[-8.393, 4.569, -18.573], [-11.634, 4.569, -18.558], [-11.621, 1.736, -18.543], [-8.404, 1.735, -18.557], [-14.818, 4.571, -18.512], [-5.219, 4.571, -18.532], [-5.212, 1.739, -18.532], [-14.826, 1.74, -18.513], [-2.008, 4.572, -18.517], [-2.007, 1.739, -18.508], [-10.012, 0.326, -17.713], [-10.011, 3.14, -17.709], [-13.208, 0.312, -17.639], [-6.822, 0.313, -17.661], [-13.208, 3.158, -17.637], [-6.823, 3.158, -17.661], [-3.619, 0.316, -17.64], [-0.396, 0.316, -17.626], [-3.619, 3.161, -17.64], [-0.397, 3.161, -17.626], [-10.011, 4.564, -16.859], [-10.01, 1.733, -16.812], [-13.198, 1.735, -16.747], [-6.831, 1.736, -16.768], [-3.623, 1.74, -16.748], [-0.393, 1.74, -16.735], [-13.176, 4.568, -16.683], [-6.852, 4.569, -16.708], [-3.618, 4.572, -16.693], [-0.396, 4.572, -16.678], [-11.567, 0.347, -16.122], [-8.452, 0.346, -16.131], [-11.576, 3.111, -16.112], [-8.442, 3.111, -16.12], [-5.237, 0.334, -16.11], [-14.803, 0.335, -16.097], [-2.012, 0.337, -16.079], [-5.236, 3.143, -16.098], [-14.805, 3.14, -16.084], [-2.012, 3.137, -16.078], [-10.007, 4.564, -14.703], [-3.647, 4.649, -14.381], [-0.381, 4.648, -14.377], [-13.324, 4.719, -14.297], [-6.7, 4.705, -14.305], [-11.753, 1.698, -14.087], [-8.259, 1.693, -14.094], [-2.023, 1.724, -14.065], [-5.172, 1.76, -14.07], [-14.879, 1.751, -14.061], [-10.011, 2.622, -12.364], [-7.847, 4.252, -12.081], [-12.186, 4.254, -12.081], [-3.922, 4.3, -11.951], [-0.084, 4.297, -11.951], [-14.138, 2.843, -11.859], [-5.892, 2.848, -11.851], [-2.003, 2.846, -11.8], [-10.017, 1.424, -10.164], [-8.004, 5.666, -10.105], [-12.033, 5.668, -10.106], [-5.994, 1.388, -9.95], [-14.042, 1.39, -9.951], [-2.003, 1.398, -9.901], [-0.012, 5.687, -9.953], [-3.994, 5.687, -9.951], [-10.018, 2.798, -8.081], [-13.989, 2.858, -7.991], [-6.047, 2.857, -7.99], [-2.003, 2.868, -7.959], [-8.04, 4.268, -8.05], [-11.996, 4.268, -8.051], [-4.019, 4.238, -7.987], [-16.016, 4.239, -7.988], [-14.025, 1.417, -6.011], [-10.018, 1.417, -6.011], [-6.011, 1.417, -6.011], [-2.004, 1.417, -6.011], [-12.022, 0.0, -6.011], [-8.014, 0.0, -6.011], [-4.007, 0.0, -6.011], [0.0, 0.0, -6.011], [-12.022, 4.25, -4.007], [-8.014, 4.25, -4.007], [-4.007, 4.25, -4.007], [0.0, 4.25, -4.007], [-10.018, 2.834, -4.007], [-6.011, 2.834, -4.007], [-2.004, 2.834, -4.007], [-14.025, 2.834, -4.007], [-10.018, 1.417, -2.004], [-6.011, 1.417, -2.004], [-2.004, 1.417, -2.004], [-14.025, 1.417, -2.004], [-8.014, 0.0, -2.004], [-4.007, 0.0, -2.004], [0.0, 0.0, -2.004], [-12.022, 0.0, -2.004], [-8.014, 4.25, 0.0], [-4.007, 4.25, 0.0], [0.0, 4.25, 0.0], [-12.022, 4.25, 0.0], [-6.011, 2.834, 0.0], [-2.004, 2.834, 0.0], [-14.025, 2.834, 0.0], [-10.018, 2.834, 0.0], [-6.011, 1.417, 2.004], [-2.004, 1.417, 2.004], [-14.025, 1.417, 2.004], [-10.018, 1.417, 2.004], [-4.007, 0.0, 2.004], [0.0, 0.0, 2.004], [-12.022, 0.0, 2.004], [-8.014, 0.0, 2.004], [-4.007, 4.25, 4.007], [0.0, 4.25, 4.007], [-12.022, 4.25, 4.007], [-8.014, 4.25, 4.007], [-2.004, 2.834, 4.007], [-14.025, 2.834, 4.007], [-10.018, 2.834, 4.007], [-6.011, 2.834, 4.007], [-2.004, 1.417, 6.011], [-14.025, 1.417, 6.011], [-10.018, 1.417, 6.011], [-6.011, 1.417, 6.011], [0.0, 0.0, 6.011], [-12.022, 0.0, 6.011], [-8.014, 0.0, 6.011], [-4.007, 0.0, 6.011], [-16.027, 4.223, 7.959], [-12.016, 4.218, 7.991], [-4.016, 4.242, 8.01], [-8.046, 4.249, 8.063], [-2.018, 2.864, 7.999], [-14.026, 2.845, 7.998], [-6.03, 2.81, 8.032], [-10.011, 2.807, 8.062], [-0.035, 5.703, 9.847], [-12.046, 5.693, 9.888], [-4.023, 5.69, 9.991], [-8.009, 5.705, 10.061], [-6.027, 1.399, 9.974], [-14.041, 1.421, 9.975], [-1.96, 1.494, 10.017], [-10.082, 1.463, 10.161], [-3.002, 4.665, 12.036], [-15.629, 4.651, 12.08], [-11.734, 4.653, 12.204], [-1.225, 1.968, 12.329], [-11.187, 1.891, 12.394], [-7.854, 4.724, 12.468], [-14.223, 1.907, 12.398], [-4.88, 1.861, 12.749], [-3.134, 0.373, 14.088], [-15.84, 0.388, 14.092], [-3.147, 3.304, 14.102], [-15.846, 3.29, 14.107], [-9.409, 0.384, 14.154], [-9.406, 3.308, 14.158], [-12.619, 0.383, 14.134], [-12.628, 3.294, 14.145], [-6.356, 3.322, 14.19], [-6.36, 0.375, 14.19], [-1.501, 1.841, 14.66], [-11.011, 1.843, 14.719], [-7.892, 1.847, 14.8], [-14.233, 1.839, 14.724], [-4.752, 4.679, 14.804], [-14.227, 4.674, 14.781], [-1.474, 4.675, 14.742], [-4.713, 1.845, 14.852], [-10.991, 4.674, 14.85], [-7.896, 4.679, 14.944], [-1.467, 0.434, 15.627], [-1.475, 3.249, 15.629], [-14.266, 0.431, 15.669], [-14.266, 3.25, 15.67], [-11.06, 3.24, 15.692], [-11.059, 0.444, 15.692], [-4.685, 0.419, 15.711], [-4.688, 3.271, 15.714], [-7.889, 0.45, 15.765], [-7.884, 3.241, 15.767], [-15.887, 1.841, 16.52], [-3.062, 4.678, 16.533], [-15.878, 4.676, 16.531], [-3.056, 1.84, 16.556], [-12.664, 1.84, 16.56], [-9.481, 1.844, 16.586], [-6.283, 1.844, 16.6], [-12.668, 4.676, 16.565], [-6.28, 4.68, 16.609], [-9.489, 4.677, 16.606], [-4.662, 3.26, 17.424], [-1.454, 3.258, 17.373], [-14.278, 3.257, 17.4], [-11.082, 3.254, 17.426], [-7.885, 3.255, 17.463], [-4.661, 0.428, 17.423], [-1.453, 0.427, 17.372], [-14.28, 0.427, 17.398], [-11.083, 0.432, 17.425], [-7.886, 0.433, 17.462], [-4.657, 1.843, 18.379], [-1.452, 1.842, 18.343], [-14.285, 1.842, 18.365], [-11.086, 1.843, 18.394], [-7.882, 1.844, 18.418], [-4.658, 4.678, 18.383], [-1.453, 4.676, 18.344], [-14.283, 4.676, 18.367], [-11.086, 4.677, 18.388], [-7.88, 4.678, 18.412], [-3.049, 3.261, 18.978], [-15.885, 3.262, 18.978], [-12.689, 3.26, 19.0], [-9.49, 3.26, 19.022], [-6.261, 3.26, 19.001], [-3.048, 0.425, 18.975], [-15.886, 0.424, 18.977], [-12.689, 0.426, 18.999], [-9.492, 0.426, 19.018], [-6.261, 0.427, 18.998], [-4.655, 1.842, 20.648], [-1.453, 1.841, 20.644], [-14.287, 1.843, 20.666], [-11.088, 1.841, 20.679], [-7.883, 1.842, 20.67], [-4.655, 4.678, 20.649], [-1.45, 4.679, 20.646], [-14.287, 4.678, 20.666], [-11.088, 4.679, 20.677], [-7.882, 4.678, 20.67], [-3.054, 3.26, 21.267], [-15.888, 3.261, 21.28], [-12.688, 3.261, 21.297], [-9.482, 3.26, 21.295], [-6.266, 3.259, 21.262], [-3.054, 0.426, 21.262], [-15.886, 0.427, 21.277], [-12.689, 0.426, 21.293], [-9.483, 0.426, 21.291], [-6.267, 0.426, 21.256], [-3.054, 1.844, 22.23], [-15.89, 1.845, 22.248], [-12.688, 1.845, 22.263], [-9.482, 1.844, 22.255], [-6.264, 1.842, 22.211], [-3.052, 4.676, 22.23], [-15.889, 4.676, 22.248], [-12.689, 4.676, 22.263], [-9.483, 4.676, 22.255], [-6.264, 4.676, 22.209]]}}], "notes_on_the_results": {"notes": ["in cells 1 and 2 the two interfaces together are rich in the semiconductor's anions, as the search could choose among a face's endings and add atoms; a real contact with fewer to draw on could have another barrier", "the search could add or remove atoms at the chemical potentials given, as if from a reservoir, and the interface energy includes what that gained; had the two crystals been their only source, with pure elements left over, the same cells would give 3.05 J/m², or less if those elements reacted in turn", "the calculated gap is 0.2 to 0.4 eV narrower than the measured one"]}, "run_times": ["structure search with the learned potential PET-MAD, 3 runs (195 to 254 atoms): 899 to 1,132 s each on 16 vCPUs (Intel Xeon).", "r²SCAN relaxation in our DFT code (195 atoms): 412 s on 16 vCPUs (AMD EPYC).", "r²SCAN single point in our DFT code (195 atoms): 1,428 s on 16 vCPUs (AMD EPYC).", "r²SCAN relaxation in our DFT code (254 atoms): 502 s on 60 vCPUs (AMD EPYC).", "r²SCAN single point in our DFT code (254 atoms): 392 s on 60 vCPUs (AMD EPYC)."]}